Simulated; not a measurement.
{"formula": "La2Si2O7", "space_group": "P1", "property": "Seebeck coefficient against doping and temperature", "of": {"carriers": "holes"}, "method": {"name": "Boltzmann equation at a constant relaxation time, on HSE06's bands with spin–orbit coupling, as our own script fitted them to its levels and r²SCAN's", "program": "The DFT code and BoltzTraP2 26.3.1"}, "notes": ["BoltzTraP2 interpolated the bands from 512 k-points that symmetry leaves distinct, and misses further points near the edges by about 2 meV.", "Each mass is that of one parabolic band with as many holes and the same conductivity or Seebeck coefficient.", "The values without an axis are for grains of all orientations side by side. In so low a symmetry the axes are the conductivity's principal ones, which are found anew at each doping and temperature.", "While one sign of carrier conducts, the coefficient depends on how the relaxation time changes with energy, and not on its length. The second set of values has scattering in proportion to the density of states, which in doped crystals missed measurements by more, nearly always falling short, and sometimes had the wrong sign.", "Doping only moves the Fermi level in the static crystal's bands, which is crude at 10²¹ per cm³. Phonon drag and polarons are left out, and whether the crystal can be so doped or so heated isn't calculated.", "The remaining notes are on the crystal's structure and ground state.", "The gap in r²SCAN is typically 20 to 30% too narrow, by our tests."], "caution": "Some of these results are doubtful; see the notes after them.", "values": {"seebeck_coefficient_microvolt_per_K": null}, "structure": {"cell": {"a": 6.768, "b": 6.952, "c": 6.988, "alpha": 63.68, "beta": 88.03, "gamma": 88.82}, "sites": [["La", "1a", 0, 0, 0], ["La", "1a", 0.0624, 0.5271, 0.481], ["La", "1a", 0.3081, 0.003, 0.4921], ["La", "1a", 0.5745, 0.4412, 0.8538], ["Si", "1a", 0.1111, 0.4818, 0.9661], ["Si", "1a", 0.4614, 0.8725, 0.0539], ["Si", "1a", 0.5766, 0.4371, 0.3561], ["Si", "1a", 0.8082, 0.0183, 0.497], ["O", "1a", 0.0267, 0.6077, 0.0987], ["O", "1a", 0.2397, 0.6227, 0.7421], ["O", "1a", 0.2565, 0.2794, 0.0967], ["O", "1a", 0.3138, 0.9631, 0.857], ["O", "1a", 0.3205, 0.8202, 0.2652], ["O", "1a", 0.3667, 0.3552, 0.4779], ["O", "1a", 0.5556, 0.6257, 0.107], ["O", "1a", 0.6385, 0.0407, 0.01], ["O", "1a", 0.6437, 0.8488, 0.6441], ["O", "1a", 0.6755, 0.2317, 0.3233], ["O", "1a", 0.7085, 0.5079, 0.4982], ["O", "1a", 0.9316, 0.3906, 0.874], ["O", "1a", 0.9541, 0.9165, 0.3747], ["O", "1a", 0.9636, 0.1155, 0.6073]], "relaxed_in": "r²SCAN", "starting_structure": "a guess, made by putting other elements into another crystal's structure, and relaxing or resizing it with learned potentials"}, "ground_state": {"method": "r²SCAN", "program": "dft", "energy_above_hull_meV_per_atom": 18, "magnetic_order": "none"}, "notes_on_the_results": {"notes": ["The fit to HSE06's levels misses by more than our check allows. So the figures are only a guide, and aren't counted as this crystal's values.", "The holes are so heavy that they may hop rather than move in bands, which the calculation assumes.", "The bands are r²SCAN's, corrected by a fit to HSE06's own levels at 68 k-points. Near the edges the fit misses a point that is left out of it by about 46 meV, on average.", "The bands have a gap of 6.14 eV, against a gap of 5.00 eV in r²SCAN with spin–orbit coupling. HSE06 places f bands only roughly, so these results would be unreliable if the narrow f bands of La lay near a band edge, which this calculation doesn't tell.", "Within 0.3 eV of their top, the valence bands have maxima at the zone-boundary point k = (0.5, 0.5, 0) (one valley), at a point near k = (−0.33, 0.47, 0.38) (2 valleys, 0.16 eV lower) and at a point near k = (0.35, 0.3, 0.23) (2 valleys, with one spin, 0.29 eV lower). Here k is in the reciprocal axes of the conventional cell. Near the conduction band's bottom the fit misses one of HSE06's own levels by 281 meV. Valleys with a barrier of under 15 meV between them count as one. Where the coupling parts the spins, a valley that is named for a point may lie beside it.", "The highest power factor is sought among the dopings of 10¹⁷ to 10²¹ per cm³ that give the coefficient the carriers' own sign, and leave the Fermi level within 0.5 eV of the gap. At 900 K it is still rising at one of those limits.", "The remaining notes are on the crystal's structure and ground state.", "The crystal lies 18 meV per atom above another structure of this formula, in space group P4_1."], "on_the_method": {"known_error": "In our only tests with gaps over 1 eV in r²SCAN, on three oxides and TiCoSb, whose gaps reach 2.2 eV, it fell short of all 14 measured coefficients, typically by a third."}}, "run_times": {"this_property": ["r²SCAN+SOC single point with band energies, 9 runs (22 atoms, 36 k-points): from 32 s (bands at 14 k-points) to 2.1 min (bands at 67 k-points) on 16 vCPUs, summing to 13 min.", "Gaussian-process model of a hybrid's correction to the bands, 5 runs: 2 to 9 s each on 4 vCPUs, summing to 28 s.", "HSE06+SOC single point with band energies, 8 runs (22 atoms, 3×3×3 k-mesh, light settings): from 2.3 min (bands at 6 k-points) to 3.7 min (bands at 9 k-points) on 32 vCPUs (AMD EPYC), summing to 24 min.", "BoltzTraP2, band interpolation and Boltzmann transport (22 atoms, 30 bands, 512 irreducible k-points): 14 s on 4 vCPUs (Intel Xeon).", "BoltzTraP2, band interpolation and search for valleys (22 atoms, 30 bands, 512 irreducible k-points): 5 s on 4 vCPUs (Intel Xeon).", "Together these used 17 vCPU-hours."]}}